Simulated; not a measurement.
{"formula": "Mg2CoH4", "space_group": "Cmcm", "property": "band gap", "method": {"name": "HSE06, without phonons or spin–orbit coupling", "program": "dft", "known_error": "In our tests on 44 magnetic insulators of 3d metals, HSE06 missed the measured gap, mostly an edge of absorption, by 0.7 eV on average, and was usually too wide."}, "notes": ["Whether the gap is direct is judged in the zone of the magnetic cell, which is twice as large as the crystal's primitive cell and folds its bands.", "HSE06 can open a false gap in a magnetic chalcogenide, pnictide or intermetallic compound of V, Cr, Fe, Co or Ni that is really a metal, or make a real gap far too wide: in one of our tests three times the measured one.", "The remaining notes are on the crystal's structure and ground state.", "r²SCAN can choose the wrong magnetic order, or give one to a crystal that really has none.", "r²SCAN puts the magnetic metals Cr, Fe and Co too low in energy beside many of their compounds, so this crystal's energy above the hull may be too high."], "values": {"band_gap_eV": 1.54, "gap_type": "indirect", "least_direct_gap_eV": 1.59}, "structure": {"cell": {"a": 6.652, "b": 8.179, "c": 4.723}, "sites": [["Mg", "8g", 0.2139, 0.139, 0.25], ["Co", "4c", 0, 0.8584, 0.25], ["H", "8f", 0, 0.2767, 0.5112], ["H", "8g", 0.2319, 0.8933, 0.25]], "relaxed_in": "r²SCAN", "starting_structure": "a calculated one, made by putting other elements into a structure from the Materials Project or the Crystallography Open Database and relaxing it with the learned potential PET-OMat"}, "ground_state": {"method": "r²SCAN", "program": "dft", "energy_above_hull_meV_per_atom": 37, "band_gap_eV": 0.65, "magnetic_order": "antiferromagnetic"}, "run_times": {"this_property": ["HSE06 single point with band energies (28 atoms, 32 k-points, bands at 3 k-points, spin-polarised): 20 s on 16 vCPUs (AMD EPYC)."]}}